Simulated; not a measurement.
{"formula": "MoCrAs2", "space_group": "Imm2", "property": "orbital make-up of the electronic states", "method": {"name": "r²SCAN, with Löwdin's projections of the states", "program": "our DFT code", "known_error": "In our tests on 61 crystals, our DFT code and VASP agreed within 0.05 eV on a centre and 1 point on a share nine times in ten, but another choice of orbitals often changes a share by 10 to 60% of itself, and typically moves a centre by 0.1 eV, or by 0.3 for an early metal's d and 0.7 for a metal's p."}, "notes": ["Our DFT code projects the states on free atoms' orbitals, made orthogonal by Löwdin's method, and our own script averages over energy, so counts and shares are approximate.", "A shell's centre is the mean energy of the middle 80% of its filled states, over all its element's atoms, and its marks are the means around their 10% and 90% points. Its count includes its share of the bonds, so a formally empty shell has one too.", "Energies are from the Fermi level, and states are counted down to −17 eV. A shell may have gaps between its marks, so its centre is a mean and needn't be a level. Weight in a distant band can pull a mark far out, and the centre too.", "Densities of states are of both spins, and are converged to about 5%, except beside narrow peaks and in dips. Those at the Fermi level are averaged over about 0.1 eV, so beside a steep edge they take in its tail.", "The rest of the states lies in shells that aren't named, such as most elements' outer s, or in no orbital, as between the atoms. Most metals' empty p shells aren't projected on, so their neighbours' counts and shares take in part of that weight.", "The remaining notes are on the crystal's structure and ground state.", "r²SCAN puts the magnetic metals Cr, Fe and Co too low in energy beside many of their compounds, so one that has been made can seem unstable, most of all where that element is among its competing phases.", "r²SCAN can give a metal moments that are too large, or that the real one lacks, and can choose the wrong order."], "caution": "The crystal's structure or ground state is in some doubt; see the notes after the results.", "structure": {"cell": {"a": 3.329, "b": 3.377, "c": 11.269}, "sites": [["Mo", "2a", 0, 0, 0], ["Cr", "2b", 0, 0.5, 0.2403], ["As", "2a", 0, 0, 0.4092], ["As", "2b", 0, 0.5, 0.6689]], "relaxed_in": "r²SCAN", "starting_structure": "a calculated one from the Alexandria database"}, "values": {"filled_shells": {"Mo 4d": {"electrons_per_atom": 5.4, "centre_eV": -2.76, "lower_mark_eV": -7.0, "upper_mark_eV": -0.6}, "Cr 3d": {"electrons_per_atom": 5.1, "centre_eV": -2.22, "lower_mark_eV": -5.3, "upper_mark_eV": -0.7}, "As 4s": {"electrons_per_atom": 1.5, "centre_eV": -11.93, "lower_mark_eV": -13.2, "upper_mark_eV": -8.6}, "As 4p": {"electrons_per_atom": 3.5, "centre_eV": -4.18, "lower_mark_eV": -6.4, "upper_mark_eV": -1.8}}, "states_at_the_fermi_level_per_eV_per_atom": 0.33, "mean_states_per_eV_per_atom_in_ranges_from_the_fermi_level": {"−1.5 to 0 eV": 0.68, "−0.3 to 0 eV": 0.26, "0 to 0.3 eV": 0.39, "0 to 1.5 eV": 0.59}, "shares_at_the_fermi_level_percent": {"Mo 4d": 51, "Cr 3d": 27, "As 4p": 14, "As 4s": 2, "the rest": 5}, "states_at_the_fermi_level_per_eV_per_atom_of_its_element": {"Mo 4d": 0.68, "Cr 3d": 0.36, "As 4s": 0.013, "As 4p": 0.094}}, "ground_state": {"method": "r²SCAN", "program": "our DFT code", "energy_above_hull_meV_per_atom": 146, "magnetic_order": "antiferromagnetic"}, "notes_on_the_results": {"notes": ["Within 1.5 eV of the Fermi level the density of states, per eV and atom and averaged over about 0.1 eV, is highest (1.05) at −1.15 eV. It stays above half of that from −1.43 to −0.33 eV. Within 1.5 eV of the Fermi level it is lowest (0.24) at −0.15 eV.", "The remaining notes are on the crystal's structure and ground state.", "Another structure of this formula, one from the Materials Project in space group Pmc2_1, lies 56 meV per atom below the crystal."]}, "run_times": {"this_property": ["Our DFT code, r²SCAN single point with density of states (8 atoms, 484 k-points, 2,280-point k-mesh for the density of states, spin-polarised): 52 s on 16 vCPUs (AMD EPYC)."]}}